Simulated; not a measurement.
{"property": "XPS core-level shifts at a defect", "host": "wurtzite GaN", "formula": "GaN", "space_group": "P6_3mc", "defect": "Al on a site of Ga next to Ca on a site of Ga", "symbol": "Al_Ga–Ca_Ga(-1)", "charge": -1, "series": ["Core-level shifts of Al in wurtzite GaN", "Core-level shifts of Ca in wurtzite GaN", "Core-level shifts of the host's atoms around a guest on a site of Ga next to Ca on a site of Ga in wurtzite GaN"], "method": "Every value is calculated by DFT, and not measured, in the plane-wave PAW program VASP 6.6.1. The cell has 156 sites, on a lattice from r²SCAN in our DFT code, with one mean-value k-point, a cutoff of 410 eV, a finer grid for the density than usual and the PAW files Al_GW, Ca_sv, Ga_d_GW and N. The start is the lowest state of this charge in an earlier search of many sites, shapes and spins, in r²SCAN and HSE06. Its relaxation is in the meta-GGA r²SCAN, as a closed shell. That state's bonds, charges and core levels are used to choose at most three atoms, within 5.5 Å of the defect. On that structure, r²SCAN, the screened hybrid HSE06 and the GGA PBEsol give each one's binding energy as the difference of two total energies (ΔSCF), without and with a whole core hole. Its electron leaves the cell, the valence electrons relax, and the atoms and the other core electrons are held. The hole has no spin, and there is no spin–orbit coupling. Such an energy holds a constant of the PAW file, so only its shift is given, from a reference in the same supercell. Our own code aligns each cell with the perfect one by its far atoms' core levels, and takes out the potential of a charged defect's images, as Kumagai and Oba's point charges (Phys. Rev. B 89, 195205) in the crystal's calculated static permittivity. Bader charges are from critic2, with the smooth valence density summed in the whole density's basins, so they can differ from all-electron ones. The warm-ups start from neutral atoms' density, which in a charged cell draws a harmless warning from VASP's mixer (BRMIX).", "definitions": "A positive shift is to a higher binding energy. It's that between two peaks of one sample, with one Fermi level, in the limit of few defects. A defect that moves the Fermi level also moves all the peaks together, which isn't counted. A charged defect's own potential is counted, with no screening by free carriers or by a nearby defect of the other sign. The initial-state part is from the Kohn–Sham core level in the ground state, and the screening part is the rest, which is negative where the electrons screen the hole better than at the reference. The final state is the one that an SCF with a closed shell reached, and there are no satellites, widths or intensities. Few atoms lie beside a dilute defect, so a shift doesn't show that its peak could be seen. A small v is a vacancy.", "lab_check": "This method missed its lab check, whose mark was a mean miss of 25%. On 36 shifts of a host's atom with one or two known bonds changed, r²SCAN's mean miss was 0.63 eV, or 56% of the measured shifts' mean size (59% in HSE06 and 52% in PBEsol). Of the 34 that were measured at 0.3 eV or more, it gave 33 the right sign and 1 almost no shift, but it gave the smaller shift of Si–H in silicon the wrong sign. All are lines of O, C, Si, Ge or As, so no metal's line was checked, and none was measured at a lone defect in a bulk crystal. They are of the same bond at a surface, at an interface or in a film, where its strain, screening and charge differ. Our shift was too large in 13 of the 14 where our defect was charged (mostly O–H), and too small in 15 of the 22 where it was neutral. On 6 shifts between two forms of a guest, mostly in heavily doped or implanted samples, r²SCAN's mean miss was 2.55 eV (89%), with every sign right. Most of that miss is from two shifts in SiO₂ between forms of opposite charge, which it made about 2.5 times too large.", "known_error": "In our tests in r²SCAN, a cell about twice as large moved 35 shifts at 16 charged defects by a mean 0.02 eV (1.5% of their mean size) and at most 0.08, and 12 shifts at 6 neutral ones by a mean 0.04 eV (6%) and at most 0.15, at a deep defect in silicon. A cutoff of 600 eV with harder PAW files for the light elements moved 20 shifts by a mean 0.01 eV (0.7%). Like atoms' core levels in the perfect cells differ by up to 0.04 eV, and mostly by under 0.01, so a shift of under 0.1 eV means little. Searching 61 defects again, with three times the random moves, found a lower state at 7 of their 183 stable charges (4%).", "notes": ["In our tests on a few gas molecules, the frozen core of this PAW file for Al put two Al 2p shifts a mean 0.15 eV (12%) off all-electron ΔSCF's in PySCF."], "lines": [{"line": "Al 2p", "atom": "Al1", "which": "the defect's own Al", "neighbours_in_r²SCAN": "4 N at 1.83 to 1.91 Å", "Bader_charge_in_r²SCAN_e": 2.41, "against": "the line of Al_Ga(0) in the same crystal", "shift_eV": {"r²SCAN": -0.59, "HSE06": -0.59, "PBEsol": -0.57}, "agreement_between_methods": "The three methods agree on the sign. They span 0.02 eV, or 3% of their mean size.", "parts_in_r²SCAN_eV": {"initial_state": -0.58, "screening": -0.01}, "alignment_and_images_included_in_r²SCAN_eV": -0.31, "reference_sites_in_r²SCAN": [{"neighbours": "4 N at 1.89 to 1.90 Å", "Bader_charge_e": 2.41}]}, {"line": "Ca 2p", "atom": "Ca2", "which": "the defect's own Ca", "neighbours_in_r²SCAN": "4 N at 2.22 to 2.24 Å", "Bader_charge_in_r²SCAN_e": 1.43, "against": "the line of Ca_Ga(-1) in the same crystal", "shift_eV": {"r²SCAN": 0.04, "HSE06": 0.03, "PBEsol": 0.03}, "agreement_between_methods": "The three methods agree that it's within 0.1 eV of zero. They span 0.01 eV.", "parts_in_r²SCAN_eV": {"initial_state": 0.04, "screening": 0.0}, "alignment_and_images_included_in_r²SCAN_eV": 0.0, "reference_sites_in_r²SCAN": [{"neighbours": "4 N at 2.22 to 2.24 Å", "Bader_charge_e": 1.43}]}, {"line": "N 1s", "atom": "N3", "which": "the N whose bonds the defect changes most, or one of several such, which is on or near a site of its own, 1.8 Å from the nearest part of the defect", "neighbours_in_r²SCAN": "1 Al at 1.83 Å, 2 Ga at 1.89 to 1.90 Å and 1 Ca at 2.23 Å", "Bader_charge_in_r²SCAN_e": -1.88, "against": "the line of N in the perfect crystal", "shift_eV": {"r²SCAN": -1.41, "HSE06": -1.44, "PBEsol": -1.39}, "agreement_between_methods": "The three methods agree on the sign. They span 0.05 eV, or 4% of their mean size.", "parts_in_r²SCAN_eV": {"initial_state": -1.65, "screening": 0.24}, "alignment_and_images_included_in_r²SCAN_eV": -0.32, "reference_sites_in_r²SCAN": [{"neighbours": "4 Ga at 1.95 Å", "Bader_charge_e": -1.61}]}], "structure_in_r²SCAN": {"shape": "One Al lies on a 4-fold site of Ga, with 4 N at 1.83 to 1.91 Å. One Ca lies on a 4-fold site of Ga, with 4 N at 2.22 to 2.24 Å. Those two atoms are 3.23 Å apart.", "largest_force_eV_per_Å": 0.03, "triplet_above_the_closed_shell_at_this_structure_and_k_point_eV": 3.12, "nearest_and_most_shifted_atoms": {"columns": "atom, x, y and z (Å from the defect's middle), Bader charge (e), and initial-state shift (eV; Al 2p, Ca 2p, Ga 2p and N 1s) from its own site in the perfect crystal, or for one of the defect's own atoms from its reference", "rows": ["Al1 -0.820 -1.394 0.021 +2.41 -0.58", "Ca2 0.820 1.394 -0.021 +1.43 +0.04", "N3 -1.005 0.289 -0.669 -1.88 -1.65", "N4 -2.352 -2.317 -0.580 -1.80 -0.59", "N5 0.776 -2.248 -0.581 -1.81 -0.46", "N6 -0.774 -1.365 1.931 -1.80 -0.50", "N7 2.659 0.341 -0.687 -1.67 -1.41", "N8 0.829 3.513 -0.688 -1.67 -1.39", "N9 0.826 1.394 2.223 -1.67 -1.30", "N10 0.825 1.396 -3.133 -1.62 -0.18", "Ga11 -2.353 -2.284 -2.537 +1.61 -0.24", "Ga12 -3.946 -1.367 0.032 +1.61 -0.23", "Ga13 -2.351 -2.277 2.617 +1.61 -0.23", "Ga14 -2.365 -4.140 0.044 +1.61 -0.28", "Ga15 -0.812 0.446 -2.553 +1.60 -0.47", "Ga16 0.813 -4.098 0.040 +1.61 -0.22", "Ga17 2.467 0.451 -2.565 +1.60 -0.47", "Ga18 -2.399 1.361 0.026 +1.60 -0.47"]}, "references": {"Al_Ga(0)": "One Al lies on a 4-fold site of Ga, with 4 N at 1.89 to 1.90 Å.", "Ca_Ga(-1)": "One Ca lies on a 4-fold site of Ga, with 4 N at 2.22 to 2.24 Å."}, "primitive_cell_Å": ["3.1839 0.0000 0.0000", "-1.5920 2.7574 0.0000", "0.0000 0.0000 5.1846"], "supercell_matrix": [[3, -1, 1], [-2, -3, 2], [1, -2, -2]], "nearest_image_Å": 12.6}, "run_times": ["r²SCAN relaxation in VASP, with core levels and a triplet's single point, 3 runs (156 atoms): 857 to 1,264 s each on 16 vCPUs (AMD EPYC).", "r²SCAN relaxation of the perfect cell in VASP, with core levels (156 atoms): 701 s on 16 vCPUs (AMD EPYC).", "r²SCAN single point in VASP, and its Bader charges in critic2, 4 runs (156 atoms): 464 to 752 s each on 16 vCPUs (AMD EPYC).", "r²SCAN single points without a core hole and with each, in VASP, from a semilocal warm-up, 4 runs (156 atoms): 733 to 1,911 s each on 16 vCPUs (AMD EPYC).", "HSE06 single point without a core hole, in VASP, from a semilocal warm-up, 4 runs (156 atoms): 2,402 to 3,015 s each on 16 vCPUs (AMD EPYC).", "HSE06 single point with a core hole, in VASP, from a semilocal warm-up, 6 runs (156 atoms): 1,786 to 4,907 s each on 16 vCPUs (AMD EPYC, Intel Xeon).", "PBEsol single points without a core hole and with each, in VASP, from a semilocal warm-up, 4 runs (156 atoms): 424 to 947 s each on 16 vCPUs (AMD EPYC).", "PBEsol single point without a core hole, in VASP, from a semilocal warm-up (156 atoms): 181 s on 16 vCPUs (Intel Xeon)."]}